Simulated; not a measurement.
{"formula": "CsMnF3", "space_group": "P6_3/mmc", "property": "refractive index and optical absorption", "method": {"name": "r²SCAN+U by independent particles, moved to HSE06's gap, without excitons, local fields, phonons or spin–orbit coupling", "program": "dft", "known_error": "We have no test on magnets, and in our tests on 54 other crystals with direct gaps over 1.2 eV, it missed the refractive index measured below the gap by 3% on average."}, "notes": ["In a magnet one shift for all transitions is crude, and those within an ion's own shell, which colour many such crystals, are missing.", "The onsets share the error of HSE06's gap. We have no test on such salts of divalent manganese, and in our tests on ten ionic halides without moments, to which it gave 4 to 6 eV, HSE06 was 1.1 to 2.6 eV narrower than the measured band gap.", "The remaining notes are on the crystal's structure and ground state.", "In our tests on five chlorides and bromides, the gap in r²SCAN with a U was up to 1.5 eV too narrow. We have tested no fluoride, whose gap may be several eV too narrow.", "r²SCAN+U can choose the wrong magnetic order, or give one to a crystal that really has none."], "values": {"refractive_index_at_long_wavelengths": 1.56, "electronic_permittivity": 2.42, "refractive_index_at_589_nm": 1.57, "birefringence_at_long_wavelengths": 0.002, "birefringence_at_589_nm": 0.002, "abbe_number": 74, "onset_of_direct_absorption_at_1_per_μm_eV": 6.66, "onset_above_band_gap_eV": 0.97, "onset_of_direct_absorption_at_10_per_μm_eV": 7.64, "direct_absorption_at_589_nm_per_μm": 0, "efficiency_of_an_ideal_solar_cell_0.5_μm_thick_by_direct_absorption_percent": 0.0}, "structure": {"cell": {"a": 6.235, "c": 15.131}, "sites": [["Cs", "2b", 0, 0, 0.25], ["Cs", "4f", "1/3", "2/3", 0.0975], ["Mn", "2a", 0, 0, 0], ["Mn", "4f", "1/3", "2/3", 0.6515], ["F", "6h", 0.5222, 0.0444, 0.25], ["F", "12k", 0.1654, 0.3308, 0.5791]], "relaxed_in": "r²SCAN+U (U = 1.7 eV on Mn)", "starting_structure": "a calculated one from the Materials Project"}, "measured": ["The measured refractive index is 1.527, for light polarised in the basal plane (Swanson et al., NBS Monograph 25, Section 10, 1972).", "An index that is measured with visible or near-infrared light lies above its long-wavelength limit, and the more so the nearer the light is to the gap."], "ground_state": {"method": "r²SCAN+U", "program": "dft", "energy_above_hull_meV_per_atom": 0, "magnetic_order": "antiferromagnetic"}, "notes_on_the_results": {"notes": ["Every transition is moved up by 1.00 eV, which makes the least direct gap 5.69 eV, as in HSE06. That is also its band gap.", "The transition across r²SCAN+U's least direct gap, at Γ, is weak: its Kane energy 2|p|²/m is 0.04 eV, as a mean over polarisations (0.05 across c and 0.00 along c). That is summed over the 2 transitions within about 0.03 eV of the lowest. The first transition at that point whose mean Kane energy is 1 eV or more lies 2.60 eV higher.", "Direct absorption that is under 1 per μm, but can still matter in a thick piece, begins at the least direct gap of 5.69 eV.", "Some polarisation reaches 1 per μm at 6.63 eV, and at 6.72 eV all of them do, a spread of 0.09 eV. By axis, it is first reached at 6.63 eV across c and 6.72 eV along c.", "Up to 13 eV, the mean ε₂, smoothed by 0.1 eV, has peaks of 0.24 at 7.1 eV, 1.1 at 8.0 eV, 1.9 at 10.0 eV and 2.8 at 11.6 eV."]}, "run_times": {"this_property": ["HSE06 single point with band energies (30 atoms, 18 k-points, bands at 3 k-points, spin-polarised): 1.7 min on 16 vCPUs (Intel Xeon).", "r²SCAN+U single point with independent-particle optics (30 atoms, 108 k-points, 133 empty bands, k·p interpolation between the k-points, spin-polarised): 5.5 min on one H100 GPU.", "r²SCAN+U single point with independent-particle optics (30 atoms, 108 k-points, 1 k-point for the optics, 92 empty bands, spin-polarised): 3.5 min on 4 vCPUs (Intel Xeon 6975P-C).", "Together these used 42 vCPU-minutes and 5.5 min of an H100."]}}